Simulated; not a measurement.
{"formula": "Tl5ScS4", "space_group": "C2/m", "property": "refractive index and optical absorption", "method": {"name": "r²SCAN+rVV10 by independent particles, moved to HSE06's gap, without excitons, local fields, phonons or spin–orbit coupling", "program": "dft", "known_error": "In our tests on 54 crystals with direct gaps over 1.2 eV, it missed the refractive index measured below the gap by 3% on average, while Abbe numbers were about a quarter too high, and absorption near the edge was often only half the measured."}, "notes": ["If p, d or f levels of Tl form a band edge, spin–orbit coupling mixes them, which can brighten a weak or forbidden transition, though not one that parity forbids.", "Coordinates of k are in the reciprocal axes of the conventional cell.", "The remaining notes are on the crystal's structure and ground state.", "Without spin–orbit coupling, a narrow gap in r²SCAN+rVV10 of a compound of Sb, Te, Hg or Tl can be too wide as well as too narrow."], "caution": "Some of these results are doubtful; see the notes after them.", "structure": {"cell": {"a": 17.681, "b": 3.895, "c": 8.263, "beta": 108.1}, "sites": [["Tl", "2a", 0, 0, 0], ["Tl", "4i", 0.3125, 0, 0.1882], ["Tl", "4i", 0.3435, 0, 0.7064], ["Sc", "2c", 0, 0, 0.5], ["S", "4i", 0.1532, 0, 0.5378], ["S", "4i", 0.4791, 0, 0.2783]], "relaxed_in": "r²SCAN+rVV10", "starting_structure": "a calculated one from the Alexandria database"}, "values": {"refractive_index_at_long_wavelengths": 3.07, "electronic_permittivity": 9.44, "refractive_index_at_589_nm": 4.01, "refractive_index_at_589_nm_by_polarisation": {"at 17° from a": 3.69, "along b": 3.98, "at 35° from c": 4.35}, "birefringence_at_long_wavelengths": 0.17, "birefringence_at_589_nm": 0.659, "abbe_number": null, "onset_of_direct_absorption_at_1_per_μm_eV": 2.07, "onset_above_band_gap_eV": 1.28, "onset_of_direct_absorption_at_10_per_μm_eV": 2.23, "direct_absorption_at_589_nm_per_μm": 2.7, "efficiency_of_an_ideal_solar_cell_0.5_μm_thick_by_direct_absorption_percent": 5.8}, "ground_state": {"method": "r²SCAN+rVV10", "program": "dft", "energy_above_hull_meV_per_atom": 30, "magnetic_order": "none"}, "notes_on_the_results": {"notes": ["Every transition is moved up by 0.32 eV, which makes the least direct gap 2.01 eV, as in HSE06. The band gap in HSE06 is 0.79 eV, and without phonons nothing is absorbed between the two.", "The transition across r²SCAN+rVV10's least direct gap, at a point near k = (0.36, 0.45, −0.12), is weak: its Kane energy 2|p|²/m is 0.11 eV, as a mean over polarisations. The first transition at that point whose mean Kane energy is 1 eV or more lies 0.31 eV higher.", "The polarisations' onsets lie close together: their spread, from where one reaches 1 per μm to where all do, is 0.06 eV.", "Up to 9 eV, the mean ε₂, smoothed by 0.1 eV, has a peak of 14 at 3.6 eV.", "Light of 589 nm lies above the direct gap, so the index there is the real part of a complex one, which we haven't tested and which can change fast with the wavelength. The mean index rises by 0.4806 from 656 to 486 nm, for an Abbe number of 6.3, which doesn't count, since the crystal absorbs at or near those wavelengths.", "Sunlight (AM1.5G) offers 55.0 mA/cm² above the band gap of 0.79 eV, of which a film 500 nm thick on a mirror, with no reflection at its front, absorbs 13.3 by direct transitions. With only the radiative loss of a perfect absorber with that gap, a film's efficiency would be 5.8%. With so indirect a gap a real film also absorbs with a phonon's help, as silicon does, and could be far more efficient.", "Spin–orbit coupling, which is left out, narrows the least direct gap by 0.26 eV, and may move the onsets by as much. The absorption at 589 nm could then be much stronger. A solar cell's efficiency could be far from this one.", "The onsets share the error of HSE06's gap. In our tests on 27 semiconductors to which it gave under 1 eV, HSE06 missed the measured gap by 0.2 eV on average."]}, "run_times": {"this_property": ["HSE06 single point with band energies (10 atoms, 80 k-points, bands at 6 k-points): 23 s on 16 vCPUs (AMD EPYC).", "r²SCAN+rVV10 single point with independent-particle optics (10 atoms, 135 k-points, 104 bands, k·p interpolation between the k-points): 96 s on 4 vCPUs (Intel Xeon).", "r²SCAN+rVV10 single point with independent-particle optics (10 atoms, 135 k-points, 1 k-point for the optics, 24 empty bands): 56 s on 4 vCPUs (Intel Xeon).", "Together these used 16 vCPU-minutes."]}}